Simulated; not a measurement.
{"formula": "RuCuZnAl", "space_group": "Pmmm", "property": "orbital make-up of the electronic states", "method": {"name": "r²SCAN, with Löwdin's projections of the states", "program": "our DFT code", "known_error": "In our tests on 61 crystals, our DFT code and VASP agreed within 0.05 eV on a centre and 1 point on a share nine times in ten, but another choice of orbitals often changes a share by 10 to 60% of itself, and typically moves a centre by 0.1 eV, or by 0.3 for an early metal's d and 0.7 for a metal's p."}, "notes": ["Our DFT code projects the states on free atoms' orbitals, made orthogonal by Löwdin's method, and our own script averages over energy, so counts and shares are approximate.", "A shell's centre is the mean energy of the middle 80% of its filled states, over all its element's atoms, and its marks are the means around their 10% and 90% points. Its count includes its share of the bonds, so a formally empty shell has one too.", "In our tests against measurement (in arXiv:1505.05245 and arXiv:2007.11150), r²SCAN put the d states of Zn and Cd 1.6 to 3.2 eV too high.", "Energies are from the Fermi level, and states are counted down to −12 eV, or −17 for Zn 3d and Al 3p. A shell may have gaps between its marks, so its centre is a mean and needn't be a level. Weight in a distant band can pull a mark far out, and the centre too.", "Densities of states are of both spins, and are converged to about 5%, except beside narrow peaks and in dips. Those at the Fermi level are averaged over about 0.1 eV, so beside a steep edge they take in its tail.", "The rest of the states lies in shells that aren't named, such as most elements' outer s, or in no orbital, as between the atoms. Most metals' empty p shells aren't projected on, so their neighbours' counts and shares take in part of that weight."], "values": {"filled_shells": {"Ru 4d": {"electrons_per_atom": 7.9, "centre_eV": -2.58, "lower_mark_eV": -5.5, "upper_mark_eV": -0.9}, "Cu 3d": {"electrons_per_atom": 9.7, "centre_eV": -3.78, "lower_mark_eV": -5.0, "upper_mark_eV": -2.6}, "Zn 3d": {"electrons_per_atom": 9.9, "centre_eV": -7.66, "lower_mark_eV": -8.0, "upper_mark_eV": -6.8}, "Al 3p": {"electrons_per_atom": 2.4, "centre_eV": -4.45, "lower_mark_eV": -8.0, "upper_mark_eV": -1.5}}, "states_at_the_fermi_level_per_eV_per_atom": 0.31, "mean_states_per_eV_per_atom_in_ranges_from_the_fermi_level": {"−1.5 to 0 eV": 0.39, "−0.3 to 0 eV": 0.28, "0 to 0.3 eV": 0.35, "0 to 1.5 eV": 0.38}, "shares_at_the_fermi_level_percent": {"Ru 4d": 47, "Al 3p": 22, "Cu 3d": 8, "Zn 3d": 1, "the rest": 22}, "states_at_the_fermi_level_per_eV_per_atom_of_its_element": {"Ru 4d": 0.59, "Cu 3d": 0.097, "Zn 3d": 0.014, "Al 3p": 0.27}}, "structure": {"cell": {"a": 3.124, "b": 4.004, "c": 4.14}, "sites": [["Ru", "1a", 0, 0, 0], ["Cu", "1g", 0, 0.5, 0.5], ["Zn", "1d", 0.5, 0, 0.5], ["Al", "1f", 0.5, 0.5, 0]], "relaxed_in": "r²SCAN", "starting_structure": "a calculated one from the Alexandria database"}, "ground_state": {"method": "r²SCAN", "program": "our DFT code", "energy_above_hull_meV_per_atom": 58, "magnetic_order": "none"}, "notes_on_the_results": {"notes": ["Within 1.5 eV of the Fermi level the density of states, per eV and atom and averaged over about 0.1 eV, is highest (0.62) at the lower end of that range. Within 1.5 eV of the Fermi level it is lowest (0.25) at −0.40 eV."]}, "run_times": {"this_property": ["Our DFT code, r²SCAN single point with density of states (4 atoms, 891 k-points, 5,376-point k-mesh for the density of states): 25 s on 4 vCPUs (AMD EPYC)."]}}